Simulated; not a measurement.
{"formula": "SnGe3Te4", "space_group": "R3m", "property": "core-level shift in X-ray photoemission", "of": {"line": "Sn 3d", "reference": "white tin, in space group 141"}, "method": {"name": "r²SCAN without spin–orbit coupling, with a core electron taken out of one atom in a supercell of 32 atoms, and the valence electrons relaxed (ΔSCF). Our own script subtracts the reference crystal's result", "program": "VASP 6.6.1, with our DFT code and pydefect 0.10.1 for a charged supercell's images", "known_error": "In our tests on 31 lines of mostly covalent crystals with a gap and no oxygen or halogen, it missed the measured shifts by 0.3 eV on average, usually too high, and by about 0.9 in diamond, AlN and ZnS, while in ionic oxides most shifts were about 1 eV too high."}, "notes": ["The hole leaves the supercell charged. The screening part includes a correction of +0.06 eV for its periodic images, with the electrons' permittivity of 31.7 to 37.7 that our DFT code gives in r²SCAN.", "Counted from the valence band's top, as the known error's measurements of such crystals are too, a shift tells as much of that top as of the atom's charge. Counted from the Fermi level, as most spectra are, the line would lie higher by up to that top's real distance from the conduction band. The top is r²SCAN's, whose error differs between kinds of state, so a small shift between two crystals with unlike tops may be the functional's.", "If the valence band's top is mainly of the p states of Te, spin–orbit coupling would raise it, and the shift with it, by tenths of an eV.", "A positive shift is a higher binding energy than the reference's. The initial-state part is from the level's depth in the ground state, and the screening part is positive where the hole is screened less well than in the reference. Satellites, vibrations and surfaces are left out.", "The level's depth is from the crystal's own cell, and the screening part from two runs of the supercell with the same settings, with the hole and without. There the hole's atom is a species of its own, and the others may have softer PAW files.", "The reference was calculated at its measured structure.", "The remaining notes are on the crystal's structure and ground state.", "The ground state's two gaps alone don't show whether spin–orbit coupling has inverted the bands."], "caution": "The crystal's structure or ground state is in some doubt; see the notes after the results.", "values": {"binding_energy_from_the_valence_band_top_eV": 485.79, "binding_energy_shift_eV": 0.89, "initial_state_part_eV": 0.49, "screening_part_eV": 0.4, "counted_from": "the valence band's top", "reference_counted_from": "the Fermi level"}, "structure": {"cell": {"a": 8.494, "c": 11.069}, "sites": [["Sn", "3a", 0, 0, 0], ["Ge", "9b", 0.1666, 0.8334, 0.315], ["Te", "3a", 0, 0, 0.5189], ["Te", "9b", 0.1694, 0.8306, 0.8517]], "relaxed_in": "r²SCAN+rVV10", "starting_structure": "an ordered model of a disordered alloy, made by putting other elements into a structure from the Materials Project or the Crystallography Open Database and relaxing it with the learned potential PET-OMat"}, "ground_state": {"method": "r²SCAN+rVV10", "program": "our DFT code", "energy_above_hull_meV_per_atom": 38, "magnetic_order": "none"}, "repeats": [{"of": "a core-hole calculation", "report": ["Binding energies of Sn 3d5/2 by our DFT code in r²SCAN, with a hole in the same supercell and on the same scale: Sn 485.82 eV. Their zero is corrected by VASP's finer mesh of k-points, so this doesn't check where that lies. Less VASP's initial-state estimate, they leave a mean screening shift of +0.43 eV. Whether the crystal is treated as a metal is taken from VASP.", "The second screening shift is our DFT code's whole shift less VASP's initial-state estimate, so it includes any difference between the codes' ground-state levels."], "run_times": {"this_calculation": ["Our DFT code, r²SCAN ΔSCF core-level binding energy from a ground state and a core-hole run, 2 runs (32 atoms): 19 s (2×2×2 k-mesh) and 46 s (3×3×3 k-mesh) on 16 vCPUs (AMD EPYC)."]}}], "notes_on_the_results": {"notes": ["The remaining notes are on the crystal's structure and ground state.", "In r²SCAN+rVV10, a gap as narrow as this crystal's is often half the real one, or less."]}, "run_times": {"this_property": ["Our DFT code, r²SCAN DFPT permittivity and Born charges with their ground state (8 atoms, 175 k-points, 432-point k-mesh for the density and further k-points of its own for the field's response): 2.5 min on 16 vCPUs (AMD EPYC).", "pydefect, image-charge correction: 1 s on 4 vCPUs (Intel Xeon).", "Its runs, timed or not, include those on its reference."]}}